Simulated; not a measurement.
{"formula": "Sr2BiSb2", "space_group": "Immm", "property": "electric field gradients and quadrupole couplings", "method": {"name": "r²SCAN+rVV10", "program": "dft", "known_error": "In our tests on 74 crystals, 83 quadrupole couplings of various elements lay typically 10% from the measured ones, and within 25% four times in five, though small ones can be far off."}, "notes": ["The gradients are for atoms at rest. Vzz is the tensor's principal value of largest size. A coupling is the size of eQVzz/h, for the isotope's tabulated quadrupole moment Q (Stone, IAEA, INDC(NDS)-0833, 2021, and for Bi arXiv:2503.19488). The gradients are calculated with harder PAW data than usual, which can change the gradients at elements other than Bi by about a tenth.", "Spin–orbit coupling is left out, which can move the gradients at and beside Bi and Sb. In our tests it moved some heavy elements' by next to nothing, and Bi's in Bi₂Se₃ by over half."], "caution": "Some of these results are doubtful; see the notes after them.", "structure": {"cell": {"a": 4.548, "b": 7.707, "c": 9.464}, "sites": [["Sr", "4i", 0, 0, 0.2787], ["Bi", "2b", 0, 0.5, 0.5], ["Sb", "4g", 0, 0.3, 0]], "relaxed_in": "r²SCAN+rVV10", "starting_structure": "a guess, made by putting other elements into another crystal's structure, and relaxing or resizing it with learned potentials"}, "values": {"sites": {"Sr": {"Vzz_1e21_V_per_m2": 1.86, "asymmetry": 0.11, "isotope": "87Sr", "quadrupole_coupling_size_MHz": 13.7, "highest_NQR_line_MHz": 2.28}, "Bi": {"Vzz_1e21_V_per_m2": -126, "asymmetry": 0.46, "Vzz_axis": "along c", "isotope": "209Bi", "quadrupole_coupling_size_MHz": 1285, "highest_NQR_line_MHz": 210}, "Sb": {"Vzz_1e21_V_per_m2": 35.0, "asymmetry": 0.9, "isotope": "121Sb", "quadrupole_coupling_size_MHz": 460, "highest_NQR_line_MHz": 124}}}, "ground_state": {"method": "r²SCAN+rVV10", "program": "dft", "energy_above_hull_meV_per_atom": 4, "magnetic_order": "none"}, "notes_on_the_results": {"notes": ["By Löwdin's projections, Bi's p orbital along the axis of Vzz holds 1.45 electrons, and the two across it 0.89 each on average. These counts move charge from anions to cations, so they compare only between sites with like neighbours, and to about 0.03 electron. In our tests such counts followed large changes of a gradient, but not always those of about 10%.", "At Sr and Sb, a coarser mesh of k-points may change the gradient by up to a quarter, or by 0.04 × 10²¹ V/m² where it is small.", "Where the asymmetry is near 1, Vzz's sign and axis say little."]}, "run_times": {"this_property": ["r²SCAN+rVV10 single point with electric field gradients, 2 runs (5 atoms, 800 eV cutoff): 23 s (1,215 k-points) and 37 s (2,400 k-points) on 16 vCPUs (AMD EPYC).", "r²SCAN+rVV10 single point (5 atoms, 576 k-points): 22 s on 4 vCPUs (AMD EPYC).", "Together these used 17 vCPU-minutes."]}}